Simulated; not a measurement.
{"formula": "K4MgF5", "space_group": "I4/m", "property": "plasma frequency and Fermi velocity", "method": {"name": "r²SCAN", "program": "The DFT code and BoltzTraP2 26.3.1", "known_error": "In our tests on 28 metals, its plasma frequencies missed the measured ones by 13% in the median and were mostly too high, most of all in the magnets Fe and FeSn, at 1.7 and 2.6 times the measured."}, "notes": ["BoltzTraP2 interpolated the bands from 404 irreducible k-points. The sums over the Fermi surface are at 300 K, without spin–orbit coupling. The plasma frequency is Drude's, unscreened. All electrons are taken to have one mean free path λ, which isn't calculated. Correlations that make electrons heavier are left out.", "These are the figures of the magnetic order that is given, and can change much with that order.", "The remaining notes are on the crystal's structure and ground state.", "Without a U, r²SCAN can turn an insulating oxide or halide with moments into a metal.", "r²SCAN can give a metal moments that are too large, or that the real one lacks, and can choose the wrong order."], "caution": "Some of these results are doubtful; see the notes after them.", "values": {"plasma_frequency_eV": 1.55, "rms_fermi_velocity_1e5_m_per_s": 4.0, "resistivity_times_mean_free_path_1e-16_ohm_m2": 87.4, "lowest_plasma_frequency_eV": 0.73, "highest_plasma_frequency_eV": 2.48, "resistivity_times_mean_free_path_along_best_axis_1e-16_ohm_m2": 37.4, "resistivity_times_mean_free_path_along_worst_axis_1e-16_ohm_m2": 263, "spin_polarisation_of_current_percent": 17}, "structure": {"cell": {"a": 9.965, "c": 3.974}, "sites": [["K", "8h", 0.2411, 0.414, 0], ["Mg", "2a", 0, 0, 0], ["F", "2b", 0, 0, 0.5], ["F", "8h", 0.0993, 0.1758, 0]], "relaxed_in": "r²SCAN", "starting_structure": "a calculated one from the Alexandria database"}, "ground_state": {"method": "r²SCAN", "program": "dft", "energy_above_hull_meV_per_atom": 51, "magnetic_order": "ferromagnetic", "kind_of_order_is_decided_in_this_method": false}, "notes_on_the_results": {"notes": ["The plasma frequency is 0.73 eV in the ab plane and 2.48 along c, with a root mean square of 1.55.", "The resistivity times λ is 263 × 10⁻¹⁶ Ω m² in the ab plane and 37.4 along c, with a harmonic mean of 87.4.", "The mean plasma frequency is 1.18 eV for the majority spin and 1.00 eV for the minority spin, which add in squares. In these sums the two spins have 0.04 and 0.08 states per eV and atom, with root-mean-square velocities of 5.48 and 3.11 × 10⁵ m/s. With one relaxation time, the current's spin polarisation is 17%, in favour of the majority spin.", "Its free electrons move almost only along one direction. Such a metal often opens a gap by a Peierls distortion, which needs a larger cell or less symmetry than the relaxation allows.", "The remaining notes are on the crystal's structure and ground state.", "The magnetic order is undecided, since no order with opposed spins was tried."]}, "run_times": {"this_property": ["r²SCAN single point with band energies, 5 runs (10 atoms, 648 k-points, spin-polarised): from 18 s (bands at 56 k-points) to 30 s (bands at 404 k-points) on 16 vCPUs (Intel Xeon), summing to 2.1 min.", "BoltzTraP2, band interpolation and Boltzmann transport, 3 runs (10 atoms, 2 bands): from 2 s (56 irreducible k-points) to 2 s (404 irreducible k-points) on 4 vCPUs (Intel Xeon), summing to 6 s.", "Together these used 35 vCPU-minutes."]}}